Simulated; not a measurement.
{"formula": "V7Se12", "space_group": "C2/m", "property": "band gap", "method": {"name": "HSE06, without phonons or spin–orbit coupling", "program": "dft", "known_error": "In our tests HSE06 left no gap in two magnets that are measured to have one of about 1 eV or more."}, "notes": ["The calculation keeps the crystal's symmetry, so it could miss a gap that needs orbitals or charges to order, or atoms to pair.", "The remaining notes are on the crystal's structure and ground state.", "Without a U, r²SCAN+rVV10 can turn an insulating sulfide or selenide with moments into a metal, as r²SCAN did GaV₄S₈ in our tests, though most such metals had no gap in HSE06 either.", "r²SCAN+rVV10 can give a metal moments that are too large, or that the real one lacks, and can choose the wrong order.", "r²SCAN's large moments on V made several metals' volumes over 5% too large in our tests."], "structure": {"cell": {"a": 5.869, "b": 10.186, "c": 12.669, "beta": 98.82}, "sites": [["V", "2a", 0, 0, 0], ["V", "4i", 0.0795, 0, 0.2499], ["V", "8j", 0.0823, 0.334, 0.25], ["Se", "4i", 0.2087, 0, 0.6259], ["Se", "4i", 0.2938, 0, 0.8755], ["Se", "8j", 0.2056, 0.1675, 0.125], ["Se", "8j", 0.212, 0.3346, 0.6266]], "relaxed_in": "r²SCAN+rVV10", "starting_structure": "a guess, made by putting other elements into a known structure and scaling its cell"}, "values": {"band_gap_eV": 0.0}, "ground_state": {"method": "r²SCAN+rVV10", "program": "dft", "energy_above_hull_meV_per_atom": 66, "band_gap_eV": 0.0, "magnetic_order": "antiferromagnetic"}, "run_times": {"this_property": ["HSE06 single point with band energies, 2 runs (38 atoms, 8 k-points, bands at 6 k-points, spin-polarised): 1.7 to 2.4 min each on 32 vCPUs (AMD EPYC).", "PBEsol+U single point, 6 runs (38 atoms, 4 k-points, spin-polarised): 17 to 52 s each on 4 vCPUs (AMD EPYC), summing to 3.2 min.", "PBEsol+U search for the lowest filling of the orbitals (38 atoms, 4 k-points, spin-polarised, light settings): 3.2 min on 16 vCPUs (AMD EPYC).", "Together these used 3.2 vCPU-hours."]}}